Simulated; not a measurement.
{"formula": "VSiTe", "space_group": "P4/nmm", "property": "optical response and colour of a metal", "method": {"name": "r²SCAN+rVV10", "program": "dft", "known_error": "In our tests on 21 metals, its reflectance near 633 nm missed the measured one by 4 percentage points in the median, but by 19 to 28 in copper, TiN and AuAl₂, and in an earlier test by 38 in VN."}, "notes": ["The spectrum is that of independent particles, without local fields or spin–orbit coupling. The free electrons' damping isn't calculated, but taken as 0.1 eV. The transitions between bands are smeared by 0.1 eV, and their lifetimes, which would smooth peaks and dips, are left out.", "A reflectance is a flat surface's at normal incidence, and the colour is that of its mirror reflection in daylight. They and ε are means over polarisations. The film is free-standing and has that mean ε, and the sunlight is AM1.5G. The sphere is far smaller than the wavelength, and a value for a range is a mean over photon energy. The dip is the lowest clear local minimum from 390 to 750 nm, and its place is only rough.", "These are the figures of the magnetic order that is given, and can change much with that order. The plasma energy and colour can be far off if the moments are false. Local fields would change ε most for light polarised perpendicular to its layers.", "The lowest plasmon is taken as the first energy at which ε₁ rises through zero with an ε₂ under 2, or under 5 if that zero is sharp. The strongest peak of energy loss can lie far higher. Over 8 eV ε₁ often grazes zero, so the plasmon can be many eV wide, and another zero could have counted. Its energy hasn't been tested against measurement."], "caution": "The crystal's structure or ground state is in some doubt; see the notes after the results.", "values": {"unscreened_plasma_energy_of_free_electrons_eV": 2.31, "polarisation_of_plasmon_and_onset": "across c", "lowest_plasmon_eV": 18.79, "interband_onset_eV": null, "reflectance_percent": {"450 nm": 42, "550 nm": 44, "633 nm": 45, "650 nm": 46}, "permittivity_at_633_nm": {"ε1": 9.5, "ε2": 16}, "dip_in_reflectance": {"wavelength_nm": 420, "reflectance_percent": 41}, "interband_ε2": {"0.5 eV": 19, "0.75 eV": 8.8, "1 eV": 8.8, "1.25 eV": 14, "1.5 eV": 18, "2 eV": 15, "3 eV": 13, "5 eV": 12}, "colour_CIELAB": {"L*": 72, "a*": 1, "b*": 2, "C*": 2}, "sunlight_absorbed_by_an_opaque_piece_percent": 55, "daylight_through_a_10_nm_film_percent": 28, "width_of_hyperbolic_range_eV": null, "absorption_of_a_small_sphere_in_water_um2_per_um3": {"400 to 700 nm": 10, "700 to 1350 nm": 3.4}, "mean_interband_ε2_from_800_to_2500_nm": 13}, "structure": {"origin_choice": 2, "cell": {"a": 3.442, "c": 9.741}, "sites": [["V", "2c", 0.25, 0.25, 0.1914], ["Si", "2a", 0.75, 0.25, 0], ["Te", "2c", 0.25, 0.25, 0.6684]], "relaxed_in": "r²SCAN+rVV10", "starting_structure": "a calculated one from the Alexandria database"}, "ground_state": {"method": "r²SCAN+rVV10", "program": "dft", "energy_above_hull_meV_per_atom": 150, "magnetic_order": "antiferromagnetic"}, "notes_on_the_results": {"notes": ["The free electrons' plasma energy is 2.31 eV (2.6 across c and 1.6 along c). The plasmon is given for light polarised across c, where the crystal conducts best. That polarisation's ε₁ first rises through zero at 0.68 eV, but with an ε₂ of 9.6 that is too damped to count as a plasmon. The lowest zero that is sharp, or has little loss, is the plasmon at 18.79 eV.", "Up to 8 eV, the mean ε₂ of the transitions between bands has local peaks of 19 at 1.6 eV and 19 at 3.4 eV. For light polarised across c, the ε₂ of the transitions between bands is already over 1 at 0.3 eV, the lowest energy that is looked at, so no onset is given. A clear window, in which it stays under 1 just above the plasmon, is looked for only where the plasmon lies under 5 eV.", "At 633 nm, depending on the polarisation, the reflectance runs from 42 to 48%, a contrast of 6 points.", "Between 0.5 and 5 eV, a small sphere of it in water absorbs with its most prominent peak at 0.67 eV, where its cross-section for each volume is 5.7 μm² per μm³ and ε is −0.87 + 9.3i for the polarisation that absorbs most. By 5 eV that cross-section has risen further, to 41. The sphere's plasmon needs ε₁ near −3.5 and a small ε₂.", "From 6.32 eV to 7.71 eV, ε₁ is negative for one polarisation and positive for another, and that is the widest of several such stretches. But to count as hyperbolic it has to be larger in size than ε₂ in both, and no such range is 0.05 eV wide. Within that stretch it comes nearest at 6.88 eV, where ε is −3.1 + 6.7i across c and 1.7 + 6.6i along c.", "The order of its spins splits polarisations that the structure makes alike, so its contrast between polarisations and any hyperbolic range may owe something to that order, and aren't given as values.", "The remaining notes are on the crystal's structure and ground state.", "DFT often gives a metal weak moments that the real one lacks, so this one's may not be real."]}, "run_times": {"this_property": ["r²SCAN+rVV10 single point with independent-particle optics (12 atoms, 384 k-points, 192-point k-mesh for the optics, 155 bands, k·p interpolation between the k-points, spin-polarised): 74 s on 16 vCPUs (Intel Xeon)."]}}